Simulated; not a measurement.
{"film": "amorphous SiBCN with 8% H", "guest": "La", "method": "Plane-wave PAW DFT in our DFT code, at Γ, in fixed periodic cells with one added atom of the guest. Many starts were proposed by a learned potential, and r²SCAN found every structure here, with a cutoff of 330 eV, coarse grids and a held total spin. Energies are single points at those structures, with a free spin and the program's search for lower electronic states, in r²SCAN, r²SCAN+rVV10 and PBEsol at 570 eV, and in HSE06 and DD-PBE0 at 510 eV. (The cutoffs are smooth, and the program's warnings quote their upper ends, 10% higher.) Another method may prefer another site, spin or path than r²SCAN's. DD-PBE0 is PBE0 with 1/ε∞ of exact exchange, here 0.27. A full shell with a wide gap was tested for a magnetic state only in r²SCAN. There is no spin–orbit coupling, and no thermal or zero-point term. A cell's highest filled and lowest empty Kohn–Sham levels are given where they lie at the guest, shifted for its images, which can put them outside the gap.", "cells": "The film is modelled by 5 periodic cells, with no surface, which were chosen from 12 for a low energy and a wide gap. Each was built from chosen groups, with no dangling bond, by Wooten, Winer and Weaire's bond switching on our own rough springs, at a chosen 2.3 g/cm³, so its chemistry is assumed, and a deposited film has more defects. The learned potential PET-MAD-S 1.6 then relaxed each, with or without a brief anneal, and kept whichever of 20 or more local disturbances lowered it, and r²SCAN+rVV10 relaxed it to zero stress. This record uses 3 of them. Once relaxed, the first has a threefold Si, a twofold B and two threefold C, and the second a twofold N.", "check_against_measurements": "We found no measured energy of solution or charge level to check these against. Ten ions' bonds in silica, two silicate glasses and As₂Se₃ were a mean of 3.7% from those in X-ray absorption, and mostly too long, which missed our mark of 3%. The measured ions have compensating charges nearby, which these lack, and six are in a glass of another composition.", "known_errors": "Cells scatter by a median 0.14 eV, and in 10 trials another seed's first search moved the stablest energy by a mean of 0.15 eV (each about 6% of a typical one), and at worst by 0.65 eV. In cells four times as large, 9 energies at charge +1 moved by a mean of 0.02 eV (about 1%), 16 at +2 by 0.10 eV (2%), and 10 at higher charges by 0.25 eV (5%), and at worst by 0.53 eV. About a tenth of charged sites have a potential that is centred away from the guest, and can be further off. VASP's r²SCAN, at the same structures, differed from 21 energies of solution by a mean of 0.04 eV (1.5%). A search twice as hard found a site over 0.1 eV lower for 16 of 81 charges, and ended that much higher for 3. Real films have rarer and deeper sites, and other defects, than a few small cells do, and their density may differ.", "film_alone": {"atoms_in_a_cell": {"Si": 28, "B": 24, "N": 54, "C": 8, "H": 10}, "density_g_per_cm3": 2.4, "r²SCAN_permittivity_at_Γ_as_a_median_of_three_cells": {"static": 6.78, "optical": 3.76}, "gap_at_Γ_eV": {"r²SCAN": 2.57, "r²SCAN+rVV10": 2.55, "PBEsol": 2.1, "HSE06": 3.32, "DD-PBE0": 4.23}, "flaws_summed_over_these_cells": {"Si with 3 bonds": 1, "Si with 5 bonds": 1, "B with 2 bonds": 1, "N with 4 bonds": 4, "C with 3 bonds": 2, "N with 2 bonds": 1, "B with 4 bonds": 2}}, "definitions": "An energy of solution is that of moving one atom from its own crystal (fcc La, relaxed in each semilocal method on a dense mesh), or from the vacuum, to the lowest site found in a cell. Any electrons go to or from the middle of that method's gap. A real contact sets another Fermi level, and each eV higher adds the charge × 1 eV, so a negative energy needn't mean that the metal dissolves. A charge is the whole cell's, and needn't be the guest's oxidation state. Its images are corrected by Kumagai and Oba's scheme. Charges from 0 to +3 were tried. A learned potential relaxed over 100 starts in a cell, in its voids and its bonds, and at each charge r²SCAN relaxed the lowest few and some others. The guest replaces no atom, so a slow reaction with the film could end lower. A charge has values only if r²SCAN leaves no loose electron, hole or spin in the film in at least half of the cells, though the film's own bonds may take up or give a pair of electrons. A level under 0 or over the gap lies in a band. Two of the film's atoms count as bonded up to 0.33 Å over their covalent radii's sum, unless both are Si, Ge, B or P and they share two or more N, O or C neighbours. A bond is listed as broken or made only if their distance also changes by over 0.5 Å, and a metal's contacts with metals, Si or Ge aren't listed.", "stablest_charge_at_mid-gap": {"r²SCAN": "+1", "r²SCAN+rVV10": "+1", "PBEsol": "+1", "HSE06": "+1", "DD-PBE0": "+1"}, "its_mean_energy_of_solution_eV": {"from_its_crystal": {"r²SCAN": -3.4, "r²SCAN+rVV10": -3.61, "PBEsol": -3.18}, "from_the_free_atom": {"r²SCAN": -7.33, "r²SCAN+rVV10": -7.83, "PBEsol": -7.92, "HSE06": -7.3, "DD-PBE0": -7.34}}, "references'_moments_μB": {"the_free_atom": {"r²SCAN": 3.0, "r²SCAN+rVV10": 3.0, "PBEsol": 1.0, "HSE06": 1.0, "DD-PBE0": 1.0}}, "mean_charge_levels_over_the_valence_edge_eV": {"r²SCAN": {"+3/+1": 0.53}, "r²SCAN+rVV10": {"+3/+1": 0.53}, "PBEsol": {"+3/+1": 0.43}, "HSE06": {"+3/+1": 1.05}, "DD-PBE0": {"+3/+1": 1.52}}, "methods_agree_on": {"the_stablest_charge": true, "the_sign_from_its_crystal": true, "the_sign_from_the_free_atom": true}, "by_charge": {"+1": {"mean_from_its_crystal_eV": {"r²SCAN": -3.4, "r²SCAN+rVV10": -3.61, "PBEsol": -3.18}, "mean_from_the_free_atom_eV": {"r²SCAN": -7.33, "r²SCAN+rVV10": -7.83, "PBEsol": -7.92, "HSE06": -7.3, "DD-PBE0": -7.34}, "r²SCAN_lowest_sites": {"cell 1": {"from_its_crystal_eV": -3.05, "the_same_in_VASP_6.6.1_eV": -3.01, "charge_correction_in_that_eV": 0.27, "film's_bonds_changed": {"broken": {"Si–C": 1, "Si–N": 1, "B–C": 2}, "made": {"Si–C": 2, "B–N": 3}}, "neighbours_Å": "N 2.61, N 2.68, N 2.85, Si 2.86, N 2.91, N 2.95, C 3.08", "guest's_Bader_charge_e": 1.85, "cell's_moment_μB": 0, "lowest_empty_level": {"over_the_film's_valence_edge_eV": 2.07, "share_on_the_guest": 0.44}}, "cell 2": {"charge_correction_in_that_eV": 0.54, "film's_bonds_changed": {"broken": {"Si–N": 3, "B–C": 1, "B–N": 2, "N–H": 1}, "made": {"Si–N": 2, "Si–B": 1, "B–N": 3, "N–H": 1}}, "neighbours_Å": "N 2.27, N 2.42, N 2.62, B 2.79, N 2.83, N 2.98", "guest's_Bader_charge_e": 2.06, "cell's_moment_μB": 0, "atoms_within_3.6_Å_of_the_guest_xyz": "N -0.11 -2.24 0.35; N -1.37 1.26 -1.54; N 1.53 1.79 -1.16; B -1.81 0.28 2.11; N 1.31 -0.27 2.49; B 2.00 2.10 0.17; N -2.67 0.77 0.99; H 0.81 2.42 -1.52; N 1.68 -0.96 -2.27; N -0.90 1.34 2.54; Si -2.78 1.54 -0.63; B 0.81 -3.15 -0.23; H 0.99 -1.10 -3.01; Si 2.38 0.67 -2.28; Si -1.23 -2.76 1.49; C -1.83 -1.21 2.71"}, "cell 3": {"from_its_crystal_eV": -3.69, "charge_correction_in_that_eV": 0.38, "film's_bonds_changed": {"broken": {"B–N": 1, "N–H": 1}, "made": {"B–H": 1}}, "neighbours_Å": "H 2.35, N 2.42, N 2.49, N 2.62, N 2.67, N 2.73", "guest's_Bader_charge_e": 2.11, "cell's_moment_μB": 0, "atoms_within_3.6_Å_of_the_guest_xyz": "H 0.84 -2.01 -0.88; N 1.55 1.78 0.53; N -2.28 -0.50 -0.89; N -1.38 0.60 2.15; N -1.13 -2.41 0.20; N 2.58 -0.77 0.44; B -1.84 -1.85 -0.96; H -1.05 -0.23 2.65; B 0.34 -2.90 -0.17; B -2.73 0.27 1.62; Si 3.03 1.04 0.27; B 2.27 -1.83 1.50; C 1.23 -3.01 1.28"}}}, "+3": {"mean_from_its_crystal_eV": {"r²SCAN": -1.89, "r²SCAN+rVV10": -2.13, "PBEsol": -1.93}, "mean_from_the_free_atom_eV": {"r²SCAN": -5.82, "r²SCAN+rVV10": -6.35, "PBEsol": -6.67, "HSE06": -6.09, "DD-PBE0": -6.15}, "r²SCAN_lowest_sites": {"cell 1": {"from_its_crystal_eV": -1.73, "the_same_in_VASP_6.6.1_eV": -1.67, "charge_correction_in_that_eV": 1.85, "film's_bonds_changed": {"broken": {"Si–N": 2, "Si–C": 1, "B–C": 1}, "made": {"Si–N": 2, "Si–C": 2, "B–N": 1}}, "neighbours_Å": "N 2.39, N 2.47, N 2.58, N 2.83, C 2.90, N 3.23, C 3.29", "guest's_Bader_charge_e": 2.07, "cell's_moment_μB": 0, "atoms_within_3.6_Å_of_the_guest_xyz": "N -1.59 0.41 1.73; N -2.00 -1.32 -0.61; N 0.57 -1.48 2.03; B -2.44 -0.17 -1.41; N 2.71 -0.30 0.79; B -2.30 1.40 0.92; C -2.62 1.09 -0.57; H -1.70 -2.13 -1.16; Si 2.10 -1.96 1.20; N 2.36 0.16 -2.20; C 1.49 -2.92 -0.25; B 0.88 -0.61 3.19"}, "cell 2": {"from_its_crystal_eV": -2.65, "charge_correction_in_that_eV": 2.34, "film's_bonds_changed": {"broken": {"Si–N": 2, "B–N": 3}, "made": {"Si–N": 2, "B–N": 2}}, "neighbours_Å": "N 2.32, N 2.61, N 2.68, N 2.78, N 2.78, N 2.80, B 2.90, N 3.04, N 3.04", "guest's_Bader_charge_e": 2.09, "cell's_moment_μB": 0, "atoms_within_3.6_Å_of_the_guest_xyz": "N 2.26 0.04 0.50; N -1.35 -1.14 -1.92; N -0.44 2.04 -1.68; N -0.68 -1.11 2.45; N 1.02 -2.31 -1.15; N -2.25 -1.52 0.69; H -0.79 -2.00 -1.93; B -1.21 0.26 2.62; N -1.28 2.72 0.46; N -2.83 0.64 -0.91; N -0.19 1.33 2.74; Si -2.78 -1.06 -0.92; B -0.31 3.05 -0.62; B -1.49 -2.17 1.77; Si 2.61 1.77 0.62; H 0.13 2.14 -2.51; B 1.33 1.64 2.64; Si -2.14 1.75 -2.05; N 1.50 2.67 1.60; B 0.60 -3.42 -0.58; N -2.72 0.42 2.31"}, "cell 3": {"from_its_crystal_eV": -1.28, "charge_correction_in_that_eV": 2.24, "film's_bonds_changed": {"broken": {"Si–N": 1, "Si–C": 1, "B–C": 1}, "made": {"Si–N": 2, "B–N": 2}}, "neighbours_Å": "N 2.46, N 2.52, N 2.53, N 2.60, B 2.65, C 2.73", "guest's_Bader_charge_e": 2.05, "cell's_moment_μB": 0, "atoms_within_3.6_Å_of_the_guest_xyz": "N -2.39 -0.25 -0.52; N 1.81 1.43 -1.00; N 2.19 -0.26 1.24; N 1.76 -1.38 -1.34; B -2.17 -1.43 0.53; C 0.29 0.17 -2.71; B 0.81 -1.22 -2.45; B 1.61 0.60 2.32; C -1.37 -2.56 0.11; B 1.16 1.36 -2.34; N 0.60 -0.18 2.98; Si 3.03 0.55 -0.11; N -2.70 -0.85 1.79; B -1.53 -2.87 -1.36; Si -2.76 -0.56 -2.18; N -1.77 -1.94 -2.45"}}}}, "charges_with_no_value": {"0": "In r²SCAN an electron lies in the film, away from the guest, in most or all of the cells.", "+2": "In r²SCAN much of the spin lies in the film, away from the guest, in most or all of the cells."}, "doubts": ["Some of these results are doubtful; see the notes after them."], "notes_on_the_results": {"doubts": ["At charge +1 in cell 1, the guest binds to or undoes a flaw of the cell's own (B with 2 bonds, C with 3 bonds, Si with 3 bonds), which may hold some of the charge, and may be rarer in a real film.", "At charge +1 in cell 2, the guest binds to or undoes a flaw of the cell's own (N with 2 bonds), which may hold some of the charge, and may be rarer in a real film.", "At charge +1 in cell 2, the film ends 1.93 eV lower in r²SCAN once the guest is taken out again, and that gain isn't counted.", "At charge +1 in cell 3, the guest binds to or undoes a flaw of the cell's own (B with 4 bonds), which may hold some of the charge, and may be rarer in a real film.", "At charge +1, the cells' sites rank quite differently in PBEsol than in r²SCAN, so the mean there is probably too high, and its levels unsure.", "At charge +3 in cell 1, the guest binds to or undoes a flaw of the cell's own (C with 3 bonds, Si with 3 bonds), which may hold some of the charge, and may be rarer in a real film.", "At charge +3 in cell 2, the guest binds to or undoes a flaw of the cell's own (N with 2 bonds), which may hold some of the charge, and may be rarer in a real film.", "At charge +3 in cell 2, the film ends 0.07 eV lower in r²SCAN once the guest is taken out again, and that gain isn't counted.", "At charge +3, the cells' sites rank quite differently in HSE06 and DD-PBE0 than in r²SCAN, so the mean there is probably too high, and its levels unsure."]}, "run_times": ["relaxations with a learned potential, and not DFT, 24 runs (125 atoms): 7 to 35 s each on one shared H100.", "relaxations at each charge, in r²SCAN at the searches' cutoff, in our DFT code, 3 runs (125 atoms): 104 to 144 s each on one H200.", "single points in r²SCAN, then r²SCAN+rVV10, then PBEsol, with the search for lower states, in our DFT code, 9 runs (124 to 125 atoms): 41 to 629 s each on 8 vCPUs (AMD EPYC, AMD EPYC 9755, Intel Xeon).", "single points in HSE06, then DD-PBE0, with the search for lower states, in our DFT code, 3 runs (124 atoms): 13 to 15 s each on one H200.", "relaxations at each charge, in r²SCAN at the searches' cutoff, in our DFT code, 3 runs (125 atoms): 227 to 556 s each on 4 vCPUs (Intel Xeon).", "relaxations of the film with the guest taken out, in r²SCAN at the searches' cutoff, in our DFT code, 4 runs (124 atoms): 104 to 449 s each on 4 vCPUs (AMD EPYC, AMD EPYC 9755, Intel Xeon).", "single points in r²SCAN, with the search for lower states, in our DFT code, 4 runs (124 atoms): 61 to 218 s each on 8 vCPUs (AMD EPYC, AMD EPYC 9755, Intel Xeon).", "single points in HSE06, then DD-PBE0, with the search for lower states, in our DFT code, 4 runs (125 atoms): 15 to 36 s each on one H100.", "single points in HSE06, then DD-PBE0, with the search for lower states, in our DFT code, 2 runs (125 atoms): 168 to 356 s each on 16 vCPUs (AMD EPYC).", "the free atom in r²SCAN, in our DFT code (1 atoms): 119 s on 8 vCPUs (AMD EPYC).", "the free atom in r²SCAN+rVV10, in our DFT code (1 atoms): 150 s on 8 vCPUs (AMD EPYC).", "the free atom in PBEsol, in our DFT code (1 atoms): 238 s on 8 vCPUs (AMD EPYC).", "the free atom in HSE06, in our DFT code (1 atoms): 66 s on 8 vCPUs (AMD EPYC).", "the free atom in DD-PBE0, in our DFT code (1 atoms): 234 s on 8 vCPUs (Intel Xeon).", "the guest's own crystal, relaxed in r²SCAN, in our DFT code (1 atoms): 37 s on 8 vCPUs (AMD EPYC).", "the guest's own crystal, relaxed in r²SCAN+rVV10, in our DFT code (1 atoms): 22 s on 8 vCPUs (AMD EPYC).", "the guest's own crystal, relaxed in PBEsol, in our DFT code (1 atoms): 11 s on 8 vCPUs (AMD EPYC)."]}